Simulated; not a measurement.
{"formula": "Cr3Te4", "space_group": "C2/m", "property": "Bader charges", "method": {"name": "r²SCAN+rVV10, with Bader's analysis of the density", "program": "our DFT code", "known_error": "In our tests on over 100 crystals, our DFT code's and VASP's mean charges of an element differed by 0.01 e in the median, and by about 0.3 e at most, in perchlorates, where our DFT code's match a calculation with all the electrons."}, "notes": ["Sites are numbered by element in the order of the structure's list, and are given only where an element's atoms differ by 0.05 e or more.", "A Bader charge is not an oxidation state: in a salt it's usually smaller, and in an alloy it also counts how the atoms share the space.", "Our own script averages the atoms' charges, and gives any maximum of the density on a bond between two like atoms of a non-metal or metalloid to those atoms.", "Electrons between the atoms, as in an electride, count as an atom's unless the density has a maximum there.", "The values leave out spin–orbit coupling.", "The remaining notes are on the crystal's structure and ground state.", "r²SCAN+rVV10 can give a metal moments that are too large, or that the real one lacks, and can choose the wrong order.", "r²SCAN's large moments on Cr made several metals' volumes over 5% too large in our tests."], "structure": {"cell": {"a": 14.121, "b": 3.978, "c": 6.935, "beta": 118.01}, "sites": [["Cr", "2a", 0, 0, 0], ["Cr", "4i", 0.2591, 0, 0.2777], ["Te", "4i", 0.1209, 0, 0.4532], ["Te", "4i", 0.367, 0, 0.0268]], "relaxed_in": "r²SCAN+rVV10", "starting_structure": "a calculated one from the Materials Project"}, "values": {"mean_charges_e": {"Cr": 0.97, "Te": -0.73}, "charges_of_unlike_sites_e": {"Te1": -0.68, "Te2": -0.78}, "mean_basin_volumes_Å3": {"Cr": 12.6, "Te": 33.6}}, "ground_state": {"method": "r²SCAN+rVV10", "program": "our DFT code", "energy_above_hull_meV_per_atom": 0, "magnetic_order": "ferromagnetic"}, "run_times": {"this_property": ["Our DFT code, r²SCAN+rVV10 single point with Bader charges (7 atoms, 512 k-points, spin-polarised): 51 s on 16 vCPUs (AMD EPYC)."]}}